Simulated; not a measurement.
{"formula": "CrNbO4", "space_group": "C2/m", "property": "lattice thermal conductivity", "of": {"temperature_K": 600}, "method": {"name": "the phonons' Boltzmann equation with three-phonon, four-phonon and isotope scattering but none by spins, and wave-like tunnelling between branches, on forces from r²SCAN+U", "program": "The DFT code, phono3py 4.13 and FourPhonon 1.3, with our own scripts for the force constants", "known_error": "In our test of r²SCAN near 300 K on 44 crystals that are bonded in three dimensions, it lay typically 13% above single crystals' measured values and 50% above polycrystals', and one in ten was off by a factor of 2. None of those was a metal or a magnet, or held hydrogen."}, "notes": ["The crystal is taken as perfectly ordered, and any mixing of its elements on one kind of site, as in a solid solution, would usually lower the conductivity, and greatly if their masses differ widely.", "The conductivity is a mean over directions, for the perfect lattice as it is at 0 K, whether or not that survives to this temperature.", "The force constants were fitted to the forces in 58 randomly displaced supercells, with Born charges found by perturbation theory with PBEsol+U, on the crystal as relaxed in that, with a U of 2.8 eV on Cr.", "The forces are those of the antiferromagnetic state that was calculated, at 0 K. Heat that the spins carry is left out, and so is their scattering of phonons. That scattering would lower the lattice's part, above all where the spins are disordered. In our test at 300 K, MnF₂, MnO and MnTe, and NiO and Fe₂O₃ with a U, came out at 0.7 to 1.4 times their measured conductivities, but Cr₂O₃ at 3.4 times.", "The strongest bonds set the cubic forces' share, which says little of a loosely held atom.", "The carriers' medians are weighted by the heat that each mode carries, and that of the free path needn't be the product of the other two. These medians follow whichever modes still carry the heat, so more scattering can raise them.", "Branches are counted from the lowest at each wavevector.", "The phonons' mesh has 910 wavevectors, and a listed mode's share of the heat is that of all its equivalent wavevectors together. The modes nearest Γ also stand for the longer waves that the mesh misses, so their shares, and those of the lowest frequencies, depend on the mesh.", "Tunnelling between branches is in the conductivity, and is left out of the shares of the heat and of the medians.", "The heat capacity and the diffusivity too are the vibrations' alone.", "Wavevectors q are in the reciprocal axes of the conventional cell.", "The remaining notes are on the crystal's structure and ground state.", "In our tests on oxides, the gap in r²SCAN with a U missed measured ones by 0.5 eV on average, and was about as often too wide as too narrow.", "r²SCAN+U can choose the wrong magnetic order, or give one to a crystal that really has none."], "structure": {"cell": {"a": 12.337, "b": 3.871, "c": 6.605, "beta": 107.78}, "sites": [["Cr", "4i", 0.204, 0, 0.32], ["Nb", "4i", 0.1044, 0, 0.7305], ["O", "4i", 0.0545, 0, 0.3624], ["O", "4i", 0.1423, 0, 0.0143], ["O", "4i", 0.2606, 0, 0.643], ["O", "4i", 0.3631, 0, 0.3008]], "relaxed_in": "r²SCAN+U (U = 1 eV on Cr)", "starting_structure": "a calculated one from the Open Quantum Materials Database"}, "values": {"conductivity_W_per_m_K": 9.7, "conductivity_by_axis_W_per_m_K": {"a": 8.2, "b": 13, "c": 8.2}, "principal_conductivities_W_per_m_K": [8.1, 8.4, 13], "isotopically_pure_conductivity_W_per_m_K": 9.7, "conductivity_in_100_nm_grains_W_per_m_K": 6.6, "conductivity_by_axis_within_one_100_nm_grain_W_per_m_K": {"a": 5.3, "b": 9.0, "c": 5.4}, "frequency_below_which_heat_is_carried_in_100_nm_grains_cm-1": {"50%": 112, "90%": 357}, "percent_of_heat_by_the_lowest_three_branches_in_100_nm_grains": 65, "lattice_thermal_diffusivity_mm2_per_s": 3.2, "isochoric_heat_capacity_MJ_per_m3_K": 3.01, "heat_carriers": {"median_free_path_nm": 34, "median_speed_km_per_s": 3.7, "median_lifetime_ps": 7.1, "percent_of_heat_capacity_that_carries_half_the_heat": 1.0}, "frequency_below_which_heat_is_carried_cm-1": {"50%": 82, "90%": 298}, "percent_of_heat_by_frequency_cm-1": {"0 to 50": 26, "50 to 100": 34, "100 to 150": 18, "150 to 200": 6, "200 to 250": 3, "250 to 300": 3, "300 to 350": 3, "350 to 400": 2, "400 to 450": 1, "over 450": 5}, "percent_of_heat_by_branch": {"1": 37, "2": 24, "3": 15, "4": 4, "5": 2, "6": 1, "7 to 36": 17}, "modes_that_carry_the_most_heat": [{"branch": 2, "at": "q = (0, 1/13, 0)", "equivalent_wavevectors": 2, "frequency_cm-1": 23, "speed_km_per_s": 3.7, "lifetime_ps": 160, "percent_of_heat": 2.8}, {"branch": 1, "at": "q = (0, 1/13, 0)", "equivalent_wavevectors": 2, "frequency_cm-1": 21, "speed_km_per_s": 3.2, "lifetime_ps": 190, "percent_of_heat": 2.4}, {"branch": 1, "at": "q = (1/5, 0, 0)", "equivalent_wavevectors": 2, "frequency_cm-1": 18, "speed_km_per_s": 3.1, "lifetime_ps": 250, "percent_of_heat": 2.3}, {"branch": 1, "at": "q = (1/5, 0, −1/7)", "equivalent_wavevectors": 2, "frequency_cm-1": 27, "speed_km_per_s": 3.4, "lifetime_ps": 140, "percent_of_heat": 2.0}, {"branch": 1, "at": "q = (0, 0, 1/7)", "equivalent_wavevectors": 2, "frequency_cm-1": 23, "speed_km_per_s": 3.0, "lifetime_ps": 160, "percent_of_heat": 2.0}, {"branch": 1, "at": "q = (1/5, 1/13, 0)", "equivalent_wavevectors": 4, "frequency_cm-1": 32, "speed_km_per_s": 4.5, "lifetime_ps": 43, "percent_of_heat": 1.7}, {"branch": 2, "at": "q = (0, 0, 1/7)", "equivalent_wavevectors": 2, "frequency_cm-1": 26, "speed_km_per_s": 3.4, "lifetime_ps": 100, "percent_of_heat": 1.5}, {"branch": 3, "at": "q = (1/5, 0, 0)", "equivalent_wavevectors": 2, "frequency_cm-1": 45, "speed_km_per_s": 7.8, "lifetime_ps": 26, "percent_of_heat": 1.5}], "heat_capacity_weighted_anharmonic_linewidth_percent_of_frequency": 2.3, "cubic_forces_at_classical_thermal_displacements_percent_of_harmonic": 19, "four_phonon_percent_of_heat_carrying_phonons_scattering": 7, "tunnelling_percent_of_conductivity": 6}, "ground_state": {"method": "r²SCAN+U", "program": "dft", "energy_above_hull_meV_per_atom": 0, "magnetic_order": "antiferromagnetic"}, "notes_on_the_results": {"notes": ["The direction of the lowest principal value lies 32° from a.", "The conductivity would be 8% higher without four-phonon scattering, and unchanged in the relaxation-time approximation.", "Our own correction for the longest sound waves, which phono3py's mesh samples poorly, gives 11% of the conductivity.", "The grains' walls are taken to scatter every phonon. The conductivity in grains includes 0.56 W/(m K) of tunnelling, which was calculated again with the walls' scattering added to the modes' widths. The values by axis within one grain include tunnelling.", "Tunnelling isn't calculated again for the mean values without four-phonon scattering and with one isotope of each element, but is held at 0.56 W/(m K).", "By the fitted force constants, the lowest optical mode at Γ is 110 cm⁻¹, moving the atoms mostly along b, with 89% of its kinetic energy on Nb; and the lowest mode of the waves that double the cell, at q = (0, 0, 1/2), is 62 cm⁻¹, moving the atoms mostly along b, with 58% of its kinetic energy on Nb, 24% on O and 18% on Cr. A mode can be low because its atoms are heavy, so these shares needn't show which atom is held most loosely.", "A separate calculation of its harmonic spectrum, by frozen waves, found no imaginary mode at its own wavevectors."]}, "run_times": {"this_property": ["Drawing of randomly displaced supercells: 2 s on 4 vCPUs (AMD EPYC).", "r²SCAN+U single point, 62 runs (spin-polarised): from 12 s (72 atoms, 4 k-points) to 59 s (120 atoms, 6 k-points) on 16 vCPUs (AMD EPYC), summing to 26 min.", "PBEsol+U single point (24 atoms, 36 k-points, spin-polarised): 14 s on 4 vCPUs (AMD EPYC).", "PBEsol+U single point (24 atoms, 144 k-points, spin-polarised): 13 s on 16 vCPUs (AMD EPYC).", "PBEsol+U relaxation (24 atoms, 36 k-points, spin-polarised, 5 steps): 14 s on 16 vCPUs (AMD EPYC).", "PBEsol+U single point with band energies, 2 runs (24 atoms, 144 k-points, spin-polarised): 20 s (bands at 21 k-points) and 28 s (bands at 98 k-points) on 16 vCPUs (AMD EPYC).", "PBEsol+U DFPT permittivity and Born charges with their ground state (24 atoms, 80 k-points, further k-points of its own for the field's response, spin-polarised): 86 s on 16 vCPUs (AMD EPYC).", "phono3py and FourPhonon, phonon Boltzmann transport with three-phonon scattering and randomly sampled four-phonon processes, after a fit of force constants to given forces (12 atoms, 910 three-phonon q-points): 9.7 min on 16 vCPUs (AMD EPYC).", "Together these used 10 vCPU-hours."]}}